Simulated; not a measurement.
{"formula": "CrAl5", "space_group": "P6_322", "property": "orbital make-up of the electronic states", "method": {"name": "r²SCAN, with Löwdin's projections of the states", "program": "our DFT code", "known_error": "In our tests on 61 crystals, our DFT code and VASP agreed within 0.05 eV on a centre and 1 point on a share nine times in ten, but another choice of orbitals often changes a share by 10 to 60% of itself, and typically moves a centre by 0.1 eV, or by 0.3 for an early metal's d and 0.7 for a metal's p."}, "notes": ["Our DFT code projects the states on free atoms' orbitals, made orthogonal by Löwdin's method, and our own script averages over energy, so counts and shares are approximate.", "A shell's centre is the mean energy of the middle 80% of its filled states, over all its element's atoms, and its marks are the means around their 10% and 90% points. Its count includes its share of the bonds, so a formally empty shell has one too.", "Energies are from the Fermi level, and states are counted down to −17 eV. A shell may have gaps between its marks, so its centre is a mean and needn't be a level. Weight in a distant band can pull a mark far out, and the centre too.", "Densities of states are of both spins, and are converged to about 5%, except beside narrow peaks and in dips. Those at the Fermi level are averaged over about 0.1 eV, so beside a steep edge they take in its tail.", "The rest of the states lies in shells that aren't named, such as most elements' outer s, or in no orbital, as between the atoms. Most metals' empty p shells aren't projected on, so their neighbours' counts and shares take in part of that weight.", "The remaining notes are on the crystal's structure and ground state.", "r²SCAN puts the magnetic metals Cr, Fe and Co too low in energy beside many of their compounds, so one that has been made can seem unstable, most of all where that element is among its competing phases.", "r²SCAN can give a metal moments that are too large, or that the real one lacks, and can choose the wrong order."], "caution": "The crystal's structure or ground state is in some doubt; see the notes after the results.", "values": {"filled_shells": {"Cr 3d": {"electrons_per_atom": 5.3, "centre_eV": -1.88, "lower_mark_eV": -4.1, "upper_mark_eV": -0.5}, "Al 3p": {"electrons_per_atom": 2.1, "centre_eV": -4.44, "lower_mark_eV": -8.9, "upper_mark_eV": -1.1}}, "states_at_the_fermi_level_per_eV_per_atom": 0.33, "mean_states_per_eV_per_atom_in_ranges_from_the_fermi_level": {"−1.5 to 0 eV": 0.46, "−0.3 to 0 eV": 0.35, "0 to 0.3 eV": 0.33, "0 to 1.5 eV": 0.43}, "shares_at_the_fermi_level_percent": {"Cr 3d": 45, "Al 3p": 35, "the rest": 21}, "states_at_the_fermi_level_per_eV_per_atom_of_its_element": {"Cr 3d": 0.88, "Al 3p": 0.14}}, "structure": {"cell": {"a": 4.83, "c": 8.849}, "sites": [["Cr", "2c", "1/3", "2/3", 0.25], ["Al", "2b", 0, 0, 0.25], ["Al", "2d", "1/3", "2/3", 0.75], ["Al", "6g", 0.6602, 0, 0]], "relaxed_in": "r²SCAN", "starting_structure": "a guess, made by putting other elements into another crystal's structure, and relaxing or resizing it with learned potentials"}, "ground_state": {"method": "r²SCAN", "program": "our DFT code", "energy_above_hull_meV_per_atom": 46, "magnetic_order": "antiferromagnetic"}, "notes_on_the_results": {"notes": ["Within 1.5 eV of the Fermi level the density of states, per eV and atom and averaged over about 0.1 eV, is highest (0.76) at the lower end of that range. Within 1.5 eV of the Fermi level it is lowest (0.32) at +0.35 eV.", "The remaining notes are on the crystal's structure and ground state.", "In its magnetic order, a distortion strains the crystal by up to 0.8% and shifts atoms by up to 0.02 Å, which is averaged out in the structure that is given."]}, "run_times": {"this_property": ["Our DFT code, r²SCAN single point with density of states (24 atoms, 320 k-points, 1,764-point k-mesh for the density of states, spin-polarised): 5.1 min on 16 vCPUs (AMD EPYC)."]}}